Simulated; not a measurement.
{"formula": "BaSO4", "space_group": "Pnma", "property": "the electronic and static permittivities, Born charges and optical vibrations at Γ", "method": {"name": "the dielectric response, starting from the crystal as relaxed in r²SCANh", "program": "our DFT code", "run_in": "r²SCANh", "as_run": ["Our DFT code calculated the response to a field and the vibrations at Γ by perturbation theory in r²SCANh, for the relaxed crystal. The force constants come from a coarser k-mesh than usual, and are corrected by the change that r²SCAN shows between the two."], "by_quantity": ["birefringence: r²SCANh, of the electrons alone, at long wavelengths; in size", "refractive index: r²SCANh, of the electrons alone, at long wavelengths"], "in_general": "Perturbation theory gives the electronic permittivity and, except in most magnets, the Born charges. Where it can't take the ground state's functional, another stands in. Harmonic vibrations give the ions' part. Against measurements, r²SCAN's electronic permittivity was typically 5% off (HSE06's 2%), at worst 31% high or 66% low, and the top frequency 3%. Across 120 crystals, r²SCAN's static permittivity was typically 4% off below 20, and 21% above. Our DFT code gives the electrons' response and force constants. A repeat uses VASP. Our own scripts take slopes where runs give only forces or Berry phases, impose symmetry and sum rules, find the modes, and apply Gonze and Lee's formulas."}, "notes": ["Our DFT code calculated the response to a field and the vibrations at Γ by perturbation theory in r²SCANh, for the relaxed crystal. The force constants come from a coarser k-mesh than usual, and are corrected by the change that r²SCAN shows between the two."], "values": {"electronic_permittivity": 2.66, "static_permittivity": 10.7, "refractive_index": 1.631, "birefringence": 0.014, "lowest_optical_vibration_at_Γ_in_cm⁻¹": 50, "highest_vibration_at_Γ_without_the_longitudinal_shift_in_cm⁻¹": 1246, "highest_vibration_at_Γ_with_the_longitudinal_shift_in_cm⁻¹": 1259}, "structure": {"cell": {"a": 8.886, "b": 5.45, "c": 7.162}, "sites": [["Ba", "4c", 0.1846, 0.25, 0.1577], ["S", "4c", 0.0634, 0.25, 0.6904], ["O", "4c", 0.1847, 0.25, 0.5502], ["O", "4c", 0.4137, 0.25, 0.8944], ["O", "8d", 0.0805, 0.0298, 0.8109]], "relaxed_in": "r²SCANh", "starting_structure": "a measured one from the Crystallography Open Database"}, "notes_on_the_results": {"notes": ["Electronic permittivity ε∞, with the ions held: 2.69 along a, 2.64 along b and 2.65 along c, with a mean of 2.66. Well below the gap and above the vibrations, the mean gives a refractive index of 1.631, and the birefringence is 0.014.", "Born charges in e, as means over directions: Ba +2.76, S +3.52, O1 −1.54 (principal values −2.29, −1.22 and −1.12), O2 −1.50 (principal values −2.44, −1.06 and −1.00), O3 −1.62 (principal values −2.29, −1.31 and −1.25).", "Static permittivity, with the ions free and the cell held: 8.22 along a, 15.6 along b and 8.33 along c, with a mean of 10.7. Of the 8.07 that the ions add to the mean, 3.64 comes from the vibration at 65 cm⁻¹ (kinetic energy 64% O, 25% Ba and 10% S), 0.77 from that at 108 cm⁻¹ (58% Ba and 35% O) and 0.70 from that at 85 cm⁻¹ (57% O and 39% Ba). The polar vibrations' mean frequency, weighted by what each adds and taken over inverse squares, is 84 cm⁻¹.", "Optical vibrations at Γ, without the longitudinal shift, run from 50 to 1246 cm⁻¹, and number 69. The lowest one's kinetic energy is 79% Ba and 20% O, and the highest one's 55% O and 45% S. With the field that a long polar wave brings, the highest frequency in any direction is 1259 cm⁻¹."]}, "run_times": {"this_calculation": ["Our DFT code, r²SCANh DFPT Γ-point phonons with their ground state (24 atoms, 12 k-points): 14 min on 16 vCPUs (AMD EPYC).", "Our DFT code, r²SCAN DFPT Γ-point phonons with their ground state, 2 runs (24 atoms): 71 s (12 k-points) and 5.9 min (36 k-points) on 16 vCPUs.", "Our DFT code, r²SCANh single point (24 atoms, 8 k-points): 42 s on 16 vCPUs (Intel Xeon).", "Our DFT code, r²SCANh DFPT permittivity and Born charges with their ground state (24 atoms, 8 k-points): 3.0 min on 16 vCPUs (AMD EPYC).", "Together these used 6.7 vCPU-hours."]}}